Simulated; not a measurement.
{"material": "Si₀.₉₃₇₅Ge₀.₀₆₂₅/Ge on Si₀.₅Ge₀.₅(110)", "family": "junctions of silicon, germanium and tin", "design": {"substrate": "Si0.5Ge0.5", "face": "110", "first": "Si0.9375Ge0.0625", "second": "Ge"}, "junction": "Si₀.₉₃₇₅Ge₀.₀₆₂₅/Ge on Si₀.₅Ge₀.₅(110)", "substrate": "Si0.5Ge0.5", "face": "110", "method": "VASP. Each layer is strained to the substrate's lattice and relaxed in r²SCAN+rVV10. Its band edges are HSE06's, plus the shift that spin–orbit coupling gives the valence edge in r²SCAN. A superlattice of the two, relaxed in r²SCAN, lines them up. An alloy's conduction edge is the centre of its lowest unfolded valley. Its valence edge comes from the centre of its cell's three top levels, split again by the standard three-band formula, with its parents' calculated splitting under this strain and the cell's own strength of spin–orbit coupling.", "check_against_measurements": {"summary": "Against 19 measured junctions on (001), the barrier for holes missed by 0.10 eV on average, which passed narrowly. Most were measured by only one laboratory each, 17 have pure silicon as one side, and only three differ in tin, by up to 10%. The four barriers for electrons all join silicon to alloys with at most 35% germanium, so those in germanium-rich or tin alloys are unchecked, as are junctions of germanium with its tin alloys, the (110) face and the gaps.", "properties": {"barrier for holes": {"bar": "met", "least_change_taken_as_resolved": "0.2 eV"}, "barrier for electrons": {"bar": "missed, with only four measured junctions against the six needed, though those were 0.05 eV off on average", "least_change_taken_as_resolved": "0.2 eV"}}}, "limits": "The atoms are at rest and the interfaces abrupt. Each layer is taken as coherent and uniform, whether or not it could be grown so. This method's gaps are mostly too small, by up to about 0.3 eV in cubic III–V compounds, 0.5 in cubic II–VI ones and 0.9 in ZnO, so it can close a narrow gap that is really open. Against the centre of the top levels in cells of 256 atoms, in r²SCAN without spin–orbit coupling, an alloy's valence edge was mostly within 0.04 eV, but up to 0.12 too low in alloys of very unlike anions, whose highest, partly localised level lay up to 0.18 above it. The small cell also mixes the valleys, so the conduction edge can lie 0.3 eV above the cell's lowest level, and is then uncertain by about 0.1.", "definition": "A barrier is the step in energy that a carrier meets in passing from the first layer into the second, as the mean of the superlattice's two interfaces. For electrons it is the second layer's conduction edge less the first's, and for holes the first layer's valence edge less the second's.", "barriers_eV": {"HSE06": {"electrons": 0.359, "holes": -0.707}, "HSE06 with spin–orbit coupling": {"electrons": 0.359, "holes": -0.787}}, "alignment_as_calculated": "of type II, with electrons in the first layer and holes in the second, whose edges lie 0.19 eV apart (within the method's error of touching)", "first_layer": {"material": "Si0.9375Ge0.0625", "cell": "one special quasirandom structure of 32 atoms", "unstrained_a_by_Vegards_law_A": 5.445, "mean_strain_in_plane_percent": 1.76, "strain_along_growth_axis_percent": -0.83, "mean_tensile_stress_in_plane_GPa": 3.8, "mean_bond_lengths_A": {"Si–Ge": 2.408, "Si–Si": 2.375}, "band_gap_eV": {"HSE06": 0.981, "HSE06 with spin–orbit coupling": 0.977}, "HSE06_valleys_above_conduction_edge_eV": {"Δ": [0.0, 0.0, 0.06], "X": [0.14, 0.13, 0.06], "L": [0.75, 0.75, 1.02, 1.02], "Γ": [1.97]}, "splitting_of_top_two_valence_bands_from_its_parents_under_this_strain_eV": 0.203, "small_cells_own_highest_level_above_the_valence_edge_eV": 0.003, "structure_before_relaxing": {"cell_A": [[7.836, 0.0, 0.0], [0.0, 11.082, 0.0], [0.0, 0.0, 7.62]], "symbols": ["Si", "Si", "Si", "Si", "Si", "Si", "Si", "Si", "Si", "Si", "Si", "Si", "Si", "Ge", "Si", "Si", "Si", "Si", "Si", "Si", "Si", "Si", "Si", "Si", "Si", "Si", "Si", "Si", "Si", "Si", "Si", "Ge"], "positions_A": [[0.0, 0.0, 0.953], [0.0, 1.385, 2.858], [1.959, 2.77, 2.858], [1.959, 4.156, 0.953], [0.0, 0.0, 4.763], [0.0, 1.385, 6.668], [1.959, 2.77, 6.668], [1.959, 4.156, 4.763], [0.0, 5.541, 0.953], [0.0, 6.926, 2.858], [1.959, 8.312, 2.858], [1.959, 9.697, 0.953], [0.0, 5.541, 4.763], [0.0, 6.926, 6.668], [1.959, 8.312, 6.668], [1.959, 9.697, 4.763], [3.918, 0.0, 0.953], [3.918, 1.385, 2.858], [5.877, 2.77, 2.858], [5.877, 4.156, 0.953], [3.918, 0.0, 4.763], [3.918, 1.385, 6.668], [5.877, 2.77, 6.668], [5.877, 4.156, 4.763], [3.918, 5.541, 0.953], [3.918, 6.926, 2.858], [5.877, 8.312, 2.858], [5.877, 9.697, 0.953], [3.918, 5.541, 4.763], [3.918, 6.926, 6.668], [5.877, 8.312, 6.668], [5.877, 9.697, 4.763]]}, "structure_after_relaxing": {"cell_A": [[7.836, 0.0, 0.0], [0.0, 11.082, 0.0], [0.0, 0.0, 7.636]], "symbols": ["Si", "Si", "Si", "Si", "Si", "Si", "Si", "Si", "Si", "Si", "Si", "Si", "Si", "Ge", "Si", "Si", "Si", "Si", "Si", "Si", "Si", "Si", "Si", "Si", "Si", "Si", "Si", "Si", "Si", "Si", "Si", "Ge"], "positions_A": [[0.0, -0.01, 0.954], [0.004, 1.397, 2.86], [1.962, 2.763, 2.859], [1.962, 4.16, 0.958], [0.025, 0.012, 4.773], [0.004, 1.398, 6.686], [1.959, 2.767, 6.686], [1.962, 4.159, 4.769], [0.003, 5.508, 0.978], [0.003, 6.927, 2.861], [1.959, 8.302, 2.863], [1.963, 9.71, 0.959], [-0.0, 5.513, 4.75], [0.003, 6.932, 6.686], [1.984, 8.324, 6.683], [1.963, 9.711, 4.769], [3.918, -0.004, 0.959], [3.914, 1.4, 2.86], [5.874, 2.757, 2.864], [5.874, 4.157, 0.958], [3.893, 0.018, 4.769], [3.914, 1.399, 6.686], [5.877, 2.762, 6.682], [5.874, 4.158, 4.77], [3.915, 5.528, 0.955], [3.915, 6.929, 2.86], [5.877, 8.282, 2.84], [5.873, 9.708, 0.959], [3.918, 5.533, 4.772], [3.915, 6.93, 6.685], [5.852, 8.304, 6.705], [5.873, 9.713, 4.768]]}}, "second_layer": {"material": "Ge", "cell": "four atoms", "unstrained_a_by_Vegards_law_A": 5.65, "mean_strain_in_plane_percent": -1.93, "strain_along_growth_axis_percent": 0.99, "mean_tensile_stress_in_plane_GPa": -3.6, "mean_bond_lengths_A": {"Ge–Ge": 2.423}, "band_gap_eV": {"HSE06": 0.632, "HSE06 with spin–orbit coupling": 0.548}, "HSE06_valleys_above_conduction_edge_eV": {"L": [0.36, 0.36, 0.0, 0.0], "Δ": [0.32, 0.32, 0.11], "X": [0.52, 0.52, 0.15], "Γ": [0.42]}, "r2SCAN_splitting_of_top_two_valence_bands_eV": 0.122, "structure_before_relaxing": {"cell_A": [[3.918, 0.0, 0.0], [0.0, 5.541, 0.0], [0.0, 0.0, 4.042]], "symbols": ["Ge", "Ge", "Ge", "Ge"], "positions_A": [[0.0, 0.0, 1.011], [0.0, 1.385, 3.032], [1.959, 2.77, 3.032], [1.959, 4.156, 1.011]]}, "structure_after_relaxing": {"cell_A": [[3.918, 0.0, 0.0], [0.0, 5.541, 0.0], [0.0, 0.0, 4.035]], "symbols": ["Ge", "Ge", "Ge", "Ge"], "positions_A": [[-0.0, 0.011, 1.009], [0.0, 1.374, 3.026], [1.959, 2.782, 3.026], [1.959, 4.144, 1.009]]}}, "superlattice_before_relaxing": {"cell_A": [[7.836, 0.0, 0.0], [0.0, 11.082, 0.0], [0.0, 0.0, 31.411]], "symbols": ["Si", "Si", "Si", "Si", "Si", "Si", "Si", "Si", "Si", "Si", "Si", "Si", "Si", "Ge", "Si", "Si", "Si", "Si", "Si", "Si", "Si", "Si", "Si", "Si", "Si", "Si", "Si", "Si", "Si", "Si", "Si", "Ge", "Si", "Si", "Si", "Si", "Si", "Si", "Si", "Si", "Si", "Si", "Si", "Si", "Si", "Ge", "Si", "Si", "Si", "Si", "Si", "Si", "Si", "Si", "Si", "Si", "Si", "Si", "Si", "Si", "Si", "Si", "Si", "Ge", "Ge", "Ge", "Ge", "Ge", "Ge", "Ge", "Ge", "Ge", "Ge", "Ge", "Ge", "Ge", "Ge", "Ge", "Ge", "Ge", "Ge", "Ge", "Ge", "Ge", "Ge", "Ge", "Ge", "Ge", "Ge", "Ge", "Ge", "Ge", "Ge", "Ge", "Ge", "Ge", "Ge", "Ge", "Ge", "Ge", "Ge", "Ge", "Ge", "Ge", "Ge", "Ge", "Ge", "Ge", "Ge", "Ge", "Ge", "Ge", "Ge", "Ge", "Ge", "Ge", "Ge", "Ge", "Ge", "Ge", "Ge", "Ge", "Ge", "Ge", "Ge", "Ge", "Ge", "Ge"], "positions_A": [[0.0, 11.072, 0.954], [0.004, 1.397, 2.86], [1.962, 2.763, 2.859], [1.962, 4.16, 0.958], [0.025, 0.012, 4.773], [0.004, 1.398, 6.686], [1.959, 2.767, 6.686], [1.962, 4.159, 4.769], [0.003, 5.508, 0.978], [0.003, 6.927, 2.861], [1.959, 8.302, 2.863], [1.963, 9.71, 0.959], [7.836, 5.513, 4.75], [0.003, 6.932, 6.686], [1.984, 8.324, 6.683], [1.963, 9.711, 4.769], [3.918, 11.078, 0.959], [3.914, 1.4, 2.86], [5.874, 2.757, 2.864], [5.874, 4.157, 0.958], [3.893, 0.018, 4.769], [3.914, 1.399, 6.686], [5.877, 2.762, 6.682], [5.874, 4.158, 4.77], [3.915, 5.528, 0.955], [3.915, 6.929, 2.86], [5.877, 8.282, 2.84], [5.873, 9.708, 0.959], [3.918, 5.533, 4.772], [3.915, 6.93, 6.685], [5.852, 8.304, 6.705], [5.873, 9.713, 4.768], [0.0, 11.072, 8.591], [0.004, 1.397, 10.496], [1.962, 2.763, 10.496], [1.962, 4.16, 8.594], [0.025, 0.012, 12.41], [0.004, 1.398, 14.322], [1.959, 2.767, 14.322], [1.962, 4.159, 12.406], [0.003, 5.508, 8.614], [0.003, 6.927, 10.497], [1.959, 8.302, 10.5], [1.963, 9.71, 8.595], [7.836, 5.513, 12.386], [0.003, 6.932, 14.322], [1.984, 8.324, 14.319], [1.963, 9.711, 12.405], [3.918, 11.078, 8.595], [3.914, 1.4, 10.496], [5.874, 2.757, 10.501], [5.874, 4.157, 8.595], [3.893, 0.018, 12.405], [3.914, 1.399, 14.322], [5.877, 2.762, 14.318], [5.874, 4.158, 12.406], [3.915, 5.528, 8.592], [3.915, 6.929, 10.497], [5.877, 8.282, 10.477], [5.873, 9.708, 8.595], [3.918, 5.533, 12.409], [3.915, 6.93, 14.322], [5.852, 8.304, 14.341], [5.873, 9.713, 12.405], [0.0, 0.011, 16.282], [0.0, 1.374, 18.299], [1.959, 2.782, 18.299], [1.959, 4.144, 16.282], [0.0, 0.011, 20.316], [0.0, 1.374, 22.333], [1.959, 2.782, 22.333], [1.959, 4.144, 20.316], [0.0, 0.011, 24.351], [0.0, 1.374, 26.368], [1.959, 2.782, 26.368], [1.959, 4.144, 24.351], [0.0, 0.011, 28.385], [0.0, 1.374, 30.402], [1.959, 2.782, 30.402], [1.959, 4.144, 28.385], [0.0, 5.552, 16.282], [0.0, 6.915, 18.299], [1.959, 8.323, 18.299], [1.959, 9.685, 16.282], [0.0, 5.552, 20.316], [0.0, 6.915, 22.333], [1.959, 8.323, 22.333], [1.959, 9.685, 20.316], [0.0, 5.552, 24.351], [0.0, 6.915, 26.368], [1.959, 8.323, 26.368], [1.959, 9.685, 24.351], [0.0, 5.552, 28.385], [0.0, 6.915, 30.402], [1.959, 8.323, 30.402], [1.959, 9.685, 28.385], [3.918, 0.011, 16.282], [3.918, 1.374, 18.299], [5.877, 2.782, 18.299], [5.877, 4.144, 16.282], [3.918, 0.011, 20.316], [3.918, 1.374, 22.333], [5.877, 2.782, 22.333], [5.877, 4.144, 20.316], [3.918, 0.011, 24.351], [3.918, 1.374, 26.368], [5.877, 2.782, 26.368], [5.877, 4.144, 24.351], [3.918, 0.011, 28.385], [3.918, 1.374, 30.402], [5.877, 2.782, 30.402], [5.877, 4.144, 28.385], [3.918, 5.552, 16.282], [3.918, 6.915, 18.299], [5.877, 8.323, 18.299], [5.877, 9.685, 16.282], [3.918, 5.552, 20.316], [3.918, 6.915, 22.333], [5.877, 8.323, 22.333], [5.877, 9.685, 20.316], [3.918, 5.552, 24.351], [3.918, 6.915, 26.368], [5.877, 8.323, 26.368], [5.877, 9.685, 24.351], [3.918, 5.552, 28.385], [3.918, 6.915, 30.402], [5.877, 8.323, 30.402], [5.877, 9.685, 28.385]]}, "superlattice_after_relaxing": {"cell_A": [[7.836, 0.0, 0.0], [0.0, 11.082, 0.0], [0.0, 0.0, 31.411]], "symbols": ["Si", "Si", "Si", "Si", "Si", "Si", "Si", "Si", "Si", "Si", "Si", "Si", "Si", "Ge", "Si", "Si", "Si", "Si", "Si", "Si", "Si", "Si", "Si", "Si", "Si", "Si", "Si", "Si", "Si", "Si", "Si", "Ge", "Si", "Si", "Si", "Si", "Si", "Si", "Si", "Si", "Si", "Si", "Si", "Si", "Si", "Ge", "Si", "Si", "Si", "Si", "Si", "Si", "Si", "Si", "Si", "Si", "Si", "Si", "Si", "Si", "Si", "Si", "Si", "Ge", "Ge", "Ge", "Ge", "Ge", "Ge", "Ge", "Ge", "Ge", "Ge", "Ge", "Ge", "Ge", "Ge", "Ge", "Ge", "Ge", "Ge", "Ge", "Ge", "Ge", "Ge", "Ge", "Ge", "Ge", "Ge", "Ge", "Ge", "Ge", "Ge", "Ge", "Ge", "Ge", "Ge", "Ge", "Ge", "Ge", "Ge", "Ge", "Ge", "Ge", "Ge", "Ge", "Ge", "Ge", "Ge", "Ge", "Ge", "Ge", "Ge", "Ge", "Ge", "Ge", "Ge", "Ge", "Ge", "Ge", "Ge", "Ge", "Ge", "Ge", "Ge", "Ge", "Ge", "Ge"], "positions_A": [[0.0, 11.057, 0.991], [0.005, 1.406, 2.868], [1.961, 2.764, 2.861], [1.959, 4.18, 0.979], [0.026, 0.014, 4.775], [0.004, 1.401, 6.685], [1.959, 2.769, 6.683], [1.963, 4.161, 4.769], [0.002, 5.516, 0.977], [0.004, 6.933, 2.859], [1.959, 8.298, 2.873], [1.958, 9.718, 0.989], [7.836, 5.512, 4.743], [0.003, 6.934, 6.678], [1.985, 8.326, 6.68], [1.963, 9.715, 4.77], [3.918, 11.055, 0.988], [3.913, 1.407, 2.86], [5.875, 2.756, 2.869], [5.878, 4.179, 0.987], [3.892, 0.022, 4.767], [3.914, 1.402, 6.683], [5.877, 2.763, 6.68], [5.874, 4.16, 4.77], [3.916, 5.515, 0.984], [3.914, 6.934, 2.868], [5.877, 8.277, 2.842], [5.878, 9.717, 0.98], [3.918, 5.533, 4.774], [3.915, 6.933, 6.683], [5.852, 8.306, 6.701], [5.872, 9.717, 4.765], [0.0, 11.074, 8.586], [0.004, 1.4, 10.488], [1.962, 2.763, 10.488], [1.962, 4.162, 8.589], [0.026, 0.009, 12.396], [0.005, 1.416, 14.285], [1.959, 2.759, 14.288], [1.962, 4.166, 12.391], [0.003, 5.509, 8.608], [0.003, 6.93, 10.489], [1.96, 8.303, 10.491], [1.963, 9.712, 8.59], [7.836, 5.51, 12.373], [0.004, 6.946, 14.291], [1.985, 8.312, 14.284], [1.963, 9.717, 12.391], [3.918, 11.079, 8.589], [3.914, 1.402, 10.487], [5.874, 2.757, 10.492], [5.874, 4.16, 8.589], [3.892, 0.016, 12.392], [3.913, 1.417, 14.286], [5.877, 2.75, 14.28], [5.874, 4.165, 12.39], [3.915, 5.529, 8.587], [3.915, 6.932, 10.488], [5.877, 8.284, 10.471], [5.873, 9.71, 8.59], [3.918, 5.53, 12.394], [3.914, 6.944, 14.286], [5.851, 8.29, 14.314], [5.873, 9.719, 12.397], [0.0, 0.026, 16.241], [-0.001, 1.365, 18.284], [1.961, 2.78, 18.292], [1.964, 4.124, 16.258], [-0.0, 0.011, 20.311], [0.0, 1.371, 22.334], [1.959, 2.782, 22.335], [1.958, 4.141, 20.313], [-0.0, 0.011, 24.357], [0.0, 1.37, 26.38], [1.959, 2.782, 26.38], [1.959, 4.141, 24.358], [-0.0, 0.014, 28.404], [-0.001, 1.357, 30.442], [1.959, 2.79, 30.438], [1.959, 4.137, 28.404], [0.002, 5.541, 16.283], [-0.001, 6.91, 18.297], [1.96, 8.328, 18.283], [1.964, 9.679, 16.248], [0.0, 5.554, 20.32], [0.0, 6.912, 22.341], [1.959, 8.322, 22.335], [1.959, 9.68, 20.311], [0.0, 5.551, 24.36], [0.0, 6.911, 26.38], [1.959, 8.323, 26.38], [1.959, 9.682, 24.358], [0.0, 5.555, 28.402], [-0.001, 6.902, 30.434], [1.959, 8.335, 30.441], [1.959, 9.679, 28.405], [3.918, 0.035, 16.249], [3.919, 1.366, 18.293], [5.875, 2.783, 18.288], [5.872, 4.123, 16.249], [3.918, 0.008, 20.315], [3.918, 1.37, 22.335], [5.877, 2.782, 22.335], [5.878, 4.142, 20.312], [3.918, 0.011, 24.358], [3.918, 1.371, 26.38], [5.877, 2.782, 26.38], [5.877, 4.141, 24.358], [3.918, 0.014, 28.403], [3.919, 1.357, 30.44], [5.877, 2.793, 30.442], [5.877, 4.137, 28.405], [3.916, 5.565, 16.249], [3.919, 6.91, 18.285], [5.877, 8.33, 18.291], [5.872, 9.678, 16.258], [3.918, 5.553, 20.311], [3.918, 6.911, 22.335], [5.877, 8.321, 22.338], [5.878, 9.68, 20.317], [3.918, 5.551, 24.358], [3.918, 6.911, 26.38], [5.877, 8.322, 26.378], [5.877, 9.682, 24.358], [3.918, 5.555, 28.405], [3.919, 6.901, 30.44], [5.877, 8.337, 30.433], [5.877, 9.679, 28.399]]}, "run_times": ["r²SCAN+rVV10 relaxation of a strained layer in VASP, 2 runs (4 to 32 atoms): 152 to 875 s each on 16 vCPUs (Intel Xeon).", "r²SCAN and HSE06 levels of a strained layer in VASP, 2 runs (4 to 32 atoms): 218 to 682 s each on 16 vCPUs (AMD EPYC, Intel Xeon).", "r²SCAN levels of a strained layer, without and with spin–orbit coupling, in VASP, 2 runs (4 to 32 atoms): 52 to 258 s each on 16 vCPUs (AMD EPYC, Intel Xeon).", "r²SCAN relaxation of the superlattice in VASP (128 atoms): 973 s on 60 vCPUs (AMD EPYC)."]}